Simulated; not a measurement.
{"formula": "SrNi2F6", "space_group": "P-31m", "property": "surface energy and band edges", "of": {"face": "(1 0 -1 1)", "termination": "F, with F at 0.20 Å and Ni at 0.62 Å beneath it as cut"}, "method": {"name": "r²SCAN+U (U = 2.4 eV on Ni) on a slab, with HSE06 for the band edges that are marked so", "program": "dft", "known_error": "Magnets with a gap are untested, and on ten faces of other crystals ionisation energies were on average 0.8 eV too low in r²SCAN and 0.4 eV off in HSE06, and up to 1.7 and 1.1 too low. No slab in those tests had a U."}, "notes": ["The slab was started in the crystal's magnetic order, and no other was tried at the face.", "The band edges are the crystal's own, and leave out the face's states in the gap.", "The moments are sizes, for each element's outermost atoms, however deep those lie. Each is within a sphere whose radius is about 0.4 of its atom's shortest bond, so a change in that bond at the face changes the value by that alone.", "The cut breaks 5.5 Ni–F (2.01 Å) and 5.5 Sr–F (2.43 Å) bonds per nm², for the two new faces together.", "With a U, the d or f electrons at a face may have several states, and no other was sought.", "The slab is bare and stoichiometric. A learned potential (PET-OMat) chose its cut and starting positions, from which r²SCAN+U relaxed it, with its middle held. A reconstruction may have been missed.", "The remaining notes are on the crystal's structure and ground state.", "In our tests on five chlorides and bromides, the gap in r²SCAN with a U was up to 1.5 eV too narrow. We have tested no fluoride, whose gap may be several eV too narrow.", "r²SCAN+U can choose the wrong magnetic order, or give one to a crystal that really has none."], "caution": "The crystal's structure or ground state is in some doubt; see the notes after the results.", "structure": {"cell": {"a": 5.247, "c": 5.24}, "sites": [["Sr", "1a", 0, 0, 0], ["Ni", "2d", "1/3", "2/3", 0.5], ["F", "6k", 0.3637, 0, 0.2884]], "relaxed_in": "r²SCAN+U (U = 2.4 eV on Ni)", "starting_structure": "a calculated one from the Alexandria database", "slab": {"atoms": 45, "thickness_A": 17.2, "surface_cell": {"a": 5.25, "b": 7.42, "gamma": 69.3}}}, "values": {"surface_energy_J_per_m2": 0.6, "ionisation_energy_eV": 7.7, "electron_affinity_eV": 2.46, "ionisation_energy_hse06_eV": 8.26, "electron_affinity_hse06_eV": 1.92, "gap_at_face_eV": 4.45, "filled_surface_states_above_valence_top_eV": 0.36, "empty_surface_states_below_conduction_bottom_eV": 0.42, "tensile_surface_stress_averaged_over_directions_N_per_m": 0.7, "outer_atoms_move_out_from_slab_middle_A": {"F": -0.04}, "moment_within_spheres_of_topmost_atoms_μB": {"Ni": 1.71}, "their_moment_within_spheres_in_the_crystal_μB": {"Ni": 1.75}}, "ground_state": {"method": "r²SCAN+U", "program": "dft", "energy_above_hull_meV_per_atom": 14, "magnetic_order": "ferromagnetic", "kind_of_order_is_decided_in_this_method": false}, "notes_on_the_results": {"notes": ["The remaining notes are on the crystal's structure and ground state.", "The magnetic order is undecided, since the lowest states are too close to rank with confidence.", "The gap depends on the order: in r²SCAN+U and on the same k-points, another state, with opposed spins and no net moment, has a gap that is 0.07 eV wider."]}, "run_times": {"this_property": ["The learned potential PET-OMat, first guess at the structure, which DFT may not use (9 atoms): 8 s on 4 vCPUs (Intel Xeon).", "The learned potential PET-OMat, screening and relaxations of candidate slabs, 3 runs (at most 96 atoms): from 66 s (1 face) to 5.6 min (12 faces) on 16 vCPUs, summing to 7.9 min.", "r²SCAN+U relaxation in a fixed cell, 8 runs (spin-polarised, cell with vacuum): from 26 s (27 atoms, 16 k-points, 4 steps) to 1.9 min (90 atoms, 8 k-points, 3 steps) on 16 vCPUs (Intel Xeon), summing to 9.1 min.", "r²SCAN+U single point, 12 runs (spin-polarised, cell with vacuum): from 19 s (27 atoms, 6 k-points) to 2.8 min (90 atoms, 8 k-points) on 16 vCPUs (Intel Xeon), summing to 11 min.", "r²SCAN+U single point, 5 runs (spin-polarised): from 17 s (9 atoms, 96 k-points) to 42 s (18 atoms, 48 k-points) on 4 vCPUs (Intel Xeon), summing to 2.4 min.", "r²SCAN+U single point with band energies, 4 runs (spin-polarised, cell with vacuum): from 1.9 min (54 atoms, 12 k-points, bands at 18 k-points) to 5.7 min (90 atoms, 8 k-points, bands at 22 k-points) on 16 vCPUs (Intel Xeon), summing to 13 min.", "r²SCAN+U single point with band energies (9 atoms, 4×4×4 k-mesh, bands at 1 k-point, spin-polarised): 10 s on 4 vCPUs (Intel Xeon).", "HSE06 single point with band energies (9 atoms, 4×4×4 k-mesh, bands at 3 k-points, spin-polarised): 32 s on 16 vCPUs (AMD EPYC).", "HSE06 single point, 4 runs (spin-polarised, cell with vacuum): from 2.1 min (27 atoms, 9 k-points) to 5.3 min (54 atoms, 6 k-points) on 16 vCPUs (Intel Xeon), summing to 14 min.", "Together these used 15 vCPU-hours.", "These runs were for 4 cuts of its faces together."]}}